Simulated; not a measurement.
{"formula": "Pd3Au2In2", "space_group": "C2/m", "property": "electric field gradients and quadrupole couplings", "method": {"name": "r²SCAN", "program": "our DFT code", "known_error": "These runs use's own PAW data, which differ from the ground state's."}, "notes": ["The gradients are for atoms at rest. Vzz is the tensor's principal value of largest size. A coupling is the size of eQVzz/h, for the isotope's tabulated quadrupole moment Q (Stone, IAEA, INDC(NDS)-0833, 2021). A site's number counts its element's sites in the structure's order.", "Spin–orbit coupling is left out, which can move the gradients at and beside Au and In. In our tests it moved some heavy elements' by next to nothing, and Bi's in Bi₂Se₃ by over half."], "caution": "Some of these results are doubtful; see the notes after them.", "structure": {"cell": {"a": 9.058, "b": 4.083, "c": 6.617, "beta": 100.39}, "sites": [["Pd", "2a", 0, 0, 0], ["Pd", "4i", 0.135, 0, 0.4285], ["Au", "4i", 0.4168, 0, 0.2786], ["In", "4i", 0.2966, 0, 0.826]], "relaxed_in": "r²SCAN", "starting_structure": "a calculated one from the Alexandria database"}, "values": {"sites": {"Pd1": {"Vzz_1e21_V_per_m2": -7.24, "asymmetry": 0.65, "isotope": "105Pd", "quadrupole_coupling_size_MHz": 115, "highest_NQR_line_MHz": 32.4}, "Pd2": {"Vzz_1e21_V_per_m2": -2.23, "asymmetry": 0.26, "isotope": "105Pd", "quadrupole_coupling_size_MHz": 35.6, "highest_NQR_line_MHz": 10.6}, "Au": {"Vzz_1e21_V_per_m2": 8.5, "asymmetry": 0.0, "Vzz_axis": "at 52° to its shortest bond (to In)", "isotope": "197Au", "quadrupole_coupling_size_MHz": 112, "highest_NQR_line_MHz": 56.2}, "In": {"Vzz_1e21_V_per_m2": 4.68, "asymmetry": 0.18, "isotope": "115In", "quadrupole_coupling_size_MHz": 87.3, "highest_NQR_line_MHz": 14.5}}}, "ground_state": {"method": "r²SCAN", "program": "our DFT code", "energy_above_hull_meV_per_atom": 74, "magnetic_order": "none"}, "notes_on_the_results": {"notes": ["By Löwdin's projections in our DFT code, Au's d orbitals hold 9.68 electrons, and dxy + dx²−y² − (dxz + dyz)/2 − dz² is +0.01, with z along the axis of Vzz. These counts move charge from anions to cations, so they compare only between sites with like neighbours, and to about 0.03 electron. A positive imbalance makes Vzz more positive, but uneven p orbitals, which aren't counted, often outweigh it.", "The gradient at Pd1 and Pd2 is what is left of large parts that cancel. In our repeats of gradients over 0.3 × 10²¹ V/m² that passed our other checks, our DFT code's and VASP's sizes differed by over a quarter at 3 of 36 sites of Pd.", "The gradient at Au is less sure than the known error says. Those of linear gold(I) were 11 to 38% too small, and those of square-planar gold(III) up to 1.9 mm/s off, most of all where the measured one is near zero.", "At Pd1, Pd2 and In, a coarser mesh of k-points may change the gradient by up to a quarter, or by 0.04 × 10²¹ V/m² where it is small."]}, "run_times": {"this_property": ["Our DFT code, r²SCAN single point with electric field gradients (7 atoms, 3,520 k-points): 33 s on 16 vCPUs (Intel Xeon).", "Our DFT code, r²SCAN single point with electric field gradients on a coarser k-mesh as a check (7 atoms, 1,600 k-points): 2.3 min on 4 vCPUs (Intel Xeon).", "Our DFT code, r²SCAN single point (7 atoms, 784 k-points): 24 s on 16 vCPUs (Intel Xeon).", "Together these used 24 vCPU-minutes."]}}